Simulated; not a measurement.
{"formula": "Rb4LaY3Te8", "space_group": "R-3m", "property": "orbital make-up of the electronic states", "method": {"name": "r²SCAN+rVV10, with Löwdin's projections of the states", "program": "our DFT code", "known_error": "In our tests on 61 crystals, our DFT code and VASP agreed within 0.05 eV on a centre and 1 point on a share nine times in ten, but another choice of orbitals often changes a share by 10 to 60% of itself, and typically moves a centre by 0.1 eV, or by 0.3 for an early metal's d and 0.7 for a metal's p."}, "notes": ["Our DFT code projects the states on free atoms' orbitals, made orthogonal by Löwdin's method, and our own script averages over energy, so counts and shares are approximate.", "A shell's centre is the mean energy of the middle 80% of its filled states, over all its element's atoms, and its marks are the means around their 10% and 90% points. Its count includes its share of the bonds, so a formally empty shell has one too.", "Energies are from the valence-band top, and states are counted down to −12 eV, or −17 for Rb 4p, La 5d, Y 4d, Te 5s and Te 5p. A shell may have gaps between its marks, so its centre is a mean and needn't be a level. Weight in a distant band can pull a mark far out, and the centre too.", "The shares of the highest filled and the lowest empty state are means over any states that are degenerate with them. Those within 0.3 eV can differ, since a flatter band nearby can outweigh that state.", "The rest of the states lies in shells that aren't named, such as most elements' outer s, or in no orbital, as between the atoms. Most metals' empty p shells aren't projected on, so their neighbours' counts and shares take in part of that weight.", "The d shells of La and Y are wide enough to take in part of the neighbours' states, so their weight in the filled states can be too high.", "The f shell of La is empty in the free atom, so its count is mixed in from other states, and its weight in the filled states depends much on the projection.", "These states are calculated without spin–orbit coupling, which would split Rb 4p and Te 5p.", "The remaining notes are on the crystal's structure and ground state.", "The gap in r²SCAN+rVV10 is typically 20 to 30% too narrow, by our tests.", "With spin–orbit coupling a gap in r²SCAN+rVV10 is usually too narrow, so it needn't be nearer the real one than the gap without."], "structure": {"cell": {"a": 9.091, "c": 25.306}, "sites": [["Rb", "3a", 0, 0, 0], ["Rb", "9e", 0.5, 0, 0], ["La", "3b", 0, 0, 0.5], ["Y", "9d", 0.5, 0, 0.5], ["Te", "6c", 0, 0, 0.2336], ["Te", "18h", 0.1617, 0.8383, 0.0983]], "relaxed_in": "r²SCAN+rVV10", "starting_structure": "a calculated one from the Alexandria database"}, "values": {"filled_shells": {"Rb 4p": {"electrons_per_atom": 6.0, "centre_eV": -11.06, "lower_mark_eV": -11.3, "upper_mark_eV": -10.6}, "La 5d": {"electrons_per_atom": 1.8, "centre_eV": null, "lower_mark_eV": null, "upper_mark_eV": -1.0}, "La 4f": {"electrons_per_atom": 0.2, "centre_eV": -0.89, "lower_mark_eV": -3.1, "upper_mark_eV": -0.3}, "Y 4d": {"electrons_per_atom": 1.8, "centre_eV": null, "lower_mark_eV": null, "upper_mark_eV": -1.1}, "Te 5s": {"electrons_per_atom": 1.7, "centre_eV": -9.91, "lower_mark_eV": -10.7, "upper_mark_eV": -9.6}, "Te 5p": {"electrons_per_atom": 4.9, "centre_eV": -1.54, "lower_mark_eV": -2.6, "upper_mark_eV": -0.6}}, "shares_within_0.3_eV_of_the_valence_band_top_percent": {"Te 5p": 92, "Y 4d": 2, "La 4f": 2, "La 5d": 1, "the rest": 2}, "shares_within_0.3_eV_of_the_conduction_band_bottom_percent": {"Y 4d": 57, "La 5d": 20, "Te 5p": 7, "La 4f": 1, "the rest": 15}, "shares_of_the_highest_filled_state_percent": {"Te 5p": 96, "La 4f": 3, "the rest": 1}, "shares_of_the_lowest_empty_state_percent": {"Y 4d": 59, "La 5d": 19, "Te 5p": 6, "the rest": 16}}, "ground_state": {"method": "r²SCAN+rVV10", "program": "our DFT code", "energy_above_hull_meV_per_atom": 5, "magnetic_order": "none"}, "notes_on_the_results": {"notes": ["Part of La 5d lies far down, among the s bands, which pull its lower mark down to −8.6 eV, and can pull its centre too, which comes out at −2.33 eV, so neither is given as a value.", "Part of Y 4d lies far down, among the s bands, which pull its lower mark down to −8.4 eV, and can pull its centre too, which comes out at −2.22 eV, so neither is given as a value.", "The highest energy at which Rb 4p holds most of the states is −10.83 eV, and the next band begins 0.20 eV above that."]}, "run_times": {"this_property": ["Our DFT code, r²SCAN+rVV10 single point with density of states (16 atoms, 4×4×4 k-mesh, 8×8×8 k-mesh for the density of states): 46 s on 16 vCPUs (Intel Xeon)."]}}